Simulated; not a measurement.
{"material": "amorphous SiO₂/largely crystalline HfO₂ with an oxide layer of 75% La and 25% Zr", "family": "dipole layers between amorphous silica and largely crystalline hafnia", "design": {"dopant": "La", "codopant": "Zr", "share": 25}, "added_cations_1e14_per_cm2": {"La": 5.44, "Zr": 1.81}, "method": "Learned potentials made this structure. NEP89 quenched the two films, and PET-MAD relaxed them, and then, with every mass set to 25 u, melted the middle of the stack at 5000 K, held it at 3200 K for 4.5 ps, cooled it to 1400 K in 9 ps and then to 100 K, and relaxed it. r²SCAN at 500 eV (PAW, Γ point, dipole correction) then relaxed it for up to 12 steps, towards 0.12 eV/Å. Atoms tagged 0 stayed where the potentials put them, and those tagged 2 moved as one body. The undoped stacks' and crystalline oxides' values were calculated beforehand in the DFT code, with the same PAW files. A threshold shift is the vacuum step of a blank, which is the same stack with a layer of HfO₂, less this stack's.", "check_against_measurements": "This method missed its check: for six elements, differences between mean shifts were 0.32 V off, where 0.25 was allowed and predicting no change gives 0.44. That supports a large change's direction, and not its size. The other quantities are unchecked. No measured shift was compared for Zr.", "limits": "There is no silicon channel, gate metal or fixed charge, and the layer was put at the interface by hand. The potentials have no explicit long-range electrostatics. PET-MAD's energies favour large dipoles more than r²SCAN's do, so it probably exaggerates differences between layers. The slab's free faces can set its gap. The melt's height is fixed by an assumed volume for each oxide, which the added thickness mostly repeats.", "note": "This is one small glass. Its step scatters from glass to glass by 0.6 to 1.2 V, depending on the layer, so only the mean of many is a prediction. A state's shares are as the DFT code divides it among the atoms, and another division would give other shares.", "zero_of_the_shifts": "The blank only adds HfO₂ to HfO₂, which should shift nothing, yet its vacuum step lies 0.26 ± 0.05 V from that of the stack with no layer, for an unknown cause. So the zero of these shifts is unsure by about that much, and those from the blank were mostly more negative than the measured ones.", "threshold_shift_of_all_cells_V": {"mean": -0.582, "standard_error": 0.071, "cells": 128, "mean_from_the_stack_with_no_layer": -0.317}, "r2SCAN": {"vacuum_step_hafnia_less_silica_eV": -0.802, "slab_gap_eV": 4.383, "highest_filled_state_shares": {"O": 0.94, "Si": 0.0, "Hf": 0.02, "Zr": 0.0, "La": 0.03}, "lowest_empty_state_shares": {"O": 0.39, "Si": 0.0, "Hf": 0.6, "Zr": 0.0, "La": 0.0}, "threshold_shift_V": -0.825, "largest_force_left_eV_per_angstrom": 0.102, "dopants": {"La": {"effective_coordination_number": 5.02, "oxygen_bond_angstrom": 2.402, "share_of_its_oxygens_on_Si": 0.44, "share_of_its_oxygens_on_Hf": 0.52}, "Zr": {"effective_coordination_number": 5.1, "oxygen_bond_angstrom": 2.084, "share_of_its_oxygens_on_Si": 0.18, "share_of_its_oxygens_on_Hf": 0.64}}, "Si_O_Si_bridges": 43, "oxygens_on_one_Si": 10, "O_O_bonds": 0}, "structure_from_the_learned_potentials": {"cell_angstrom": [10.5, 10.5, 30.0], "elements": "O O O Si O Si Si Si O O O O O O Si O Si Si O O O O O O Si O Si O O Si Si Si O Si O O O Si Si O O O O O O O O Si O O O Si O Si O O O O O O Si O Si O Si O Si O Si O Si O O O O O O O Hf O O O O O O Hf Hf Hf O Hf O Hf O O Hf O O O O O O O O O O Hf O O Hf O O O O Hf O Hf Hf O O O O Hf O Hf O O Hf O O O Hf Hf O O Hf Hf Hf Hf O Hf Hf O O Hf O O O Zr O O Zr O O O O La O La La La O O La O La", "tags": "101000111111111001111000110001010101111100111011101011100000001001110000112112112122122211111222121211211222112211112222212112211111212222212221111111111111111111111", "positions_angstrom": [[2.142, 9.7, 12.341], [4.009, 0.845, 6.071], [0.721, 7.644, 13.115], [4.506, 9.771, 6.186], [3.148, 3.468, 6.538], [2.521, 4.906, 7.135], [3.237, 4.857, 10.061], [9.114, 2.988, 9.591], [4.745, 9.993, 12.615], [9.743, 5.437, 11.351], [1.043, 9.093, 15.375], [9.547, 9.521, 13.445], [1.782, 5.132, 10.721], [8.253, 5.128, 13.554], [6.772, 1.572, 14.403], [4.399, 2.02, 8.431], [7.486, 9.611, 6.377], [4.27, 1.977, 10.057], [3.238, 1.409, 13.487], [3.379, 0.821, 10.764], [7.362, 9.77, 12.083], [7.993, 0.663, 6.236], [10.472, 0.589, 6.62], [8.596, 8.468, 5.963], [5.868, 9.387, 11.633], [7.195, 5.882, 10.91], [9.773, 7.464, 6.519], [3.448, 8.718, 5.475], [9.188, 4.302, 8.648], [3.31, 0.332, 12.327], [3.411, 1.947, 7.133], [8.371, 5.868, 12.089], [0.634, 7.739, 5.629], [10.462, 8.443, 14.311], [2.069, 1.305, 7.792], [8.354, 7.408, 12.654], [3.125, 7.24, 12.466], [8.717, 8.907, 12.156], [0.478, 4.34, 11.376], [7.952, 3.109, 10.706], [2.666, 6.396, 6.427], [0.243, 10.16, 9.016], [9.317, 8.771, 10.647], [3.532, 3.346, 10.485], [0.75, 3.853, 12.866], [9.349, 5.873, 6.446], [5.716, 9.827, 10.095], [1.867, 8.113, 12.025], [1.255, 8.039, 10.457], [8.902, 1.745, 8.514], [5.728, 1.899, 10.728], [9.834, 4.478, 7.16], [4.487, 5.714, 10.683], [6.672, 2.811, 11.683], [0.023, 3.064, 10.423], [1.863, 9.152, 7.315], [10.144, 7.732, 8.096], [6.03, 9.548, 5.604], [9.42, 3.087, 6.354], [0.948, 4.583, 7.309], [9.185, 1.55, 6.914], [3.348, 5.159, 8.492], [5.812, 6.652, 10.548], [7.209, 9.273, 7.94], [2.166, 7.961, 6.2], [7.305, 1.91, 12.92], [0.012, 8.61, 9.521], [5.842, 3.986, 12.342], [1.078, 0.036, 7.676], [4.611, 9.432, 7.784], [5.838, 8.989, 8.738], [5.655, 7.423, 9.126], [8.285, 2.402, 18.425], [1.097, 1.761, 15.591], [1.566, 4.358, 24.473], [2.906, 0.588, 20.181], [8.169, 4.474, 20.221], [4.005, 0.849, 24.523], [9.525, 0.77, 19.028], [5.862, 2.653, 18.917], [1.602, 2.612, 22.516], [2.906, 4.913, 15.06], [1.565, 0.858, 24.469], [6.818, 7.853, 24.474], [0.366, 0.82, 20.866], [5.443, 4.353, 23.0], [0.195, 4.355, 22.997], [8.111, 6.102, 24.097], [0.837, 4.344, 20.67], [7.184, 2.605, 20.426], [6.508, 0.005, 14.722], [1.558, 6.298, 20.266], [2.826, 8.086, 20.002], [4.008, 4.351, 24.524], [5.443, 0.851, 23.001], [9.256, 0.854, 24.525], [0.675, 9.941, 18.634], [1.604, 9.603, 22.515], [7.945, 9.936, 18.582], [9.259, 4.353, 24.523], [4.881, 3.946, 17.082], [0.443, 7.875, 20.913], [9.574, 2.606, 22.707], [0.47, 2.296, 18.746], [0.17, 4.598, 16.237], [8.109, 9.601, 24.099], [9.579, 9.606, 22.71], [4.326, 2.601, 22.71], [6.922, 9.553, 20.335], [6.034, 0.917, 17.192], [6.853, 6.104, 22.514], [9.577, 6.104, 22.704], [5.672, 0.906, 20.774], [4.658, 4.388, 19.045], [5.608, 7.811, 20.873], [1.684, 2.408, 20.335], [8.108, 2.603, 24.1], [4.328, 9.6, 22.707], [6.854, 9.598, 22.516], [6.818, 4.355, 24.47], [1.567, 7.852, 24.467], [7.657, 10.302, 16.613], [1.604, 6.1, 22.511], [1.561, 9.574, 20.402], [0.671, 6.234, 18.505], [4.328, 6.101, 22.707], [0.192, 0.857, 23.0], [5.895, 6.131, 18.809], [3.314, 2.892, 19.296], [5.636, 4.339, 20.878], [4.491, 0.961, 18.876], [1.158, 0.147, 16.701], [9.259, 7.852, 24.52], [8.234, 0.864, 20.624], [0.195, 7.852, 22.995], [5.446, 7.851, 23.0], [2.859, 6.1, 24.096], [2.858, 2.603, 24.099], [4.008, 7.85, 24.524], [6.638, 2.954, 16.922], [2.859, 9.6, 24.098], [6.851, 2.602, 22.517], [6.815, 0.852, 24.47], [7.088, 6.224, 20.473], [5.876, 6.642, 14.568], [5.699, 7.772, 11.722], [3.268, 5.782, 19.257], [4.451, 7.65, 18.887], [3.108, 0.663, 17.267], [5.257, 9.537, 18.964], [7.747, 6.378, 15.23], [9.603, 0.334, 16.886], [7.736, 4.764, 16.466], [3.815, 7.772, 16.983], [5.677, 2.617, 14.992], [4.297, 5.393, 13.284], [9.666, 7.33, 15.198], [1.602, 6.353, 16.294], [9.775, 4.348, 18.393], [3.296, 2.619, 15.499], [7.977, 1.88, 15.514], [8.09, 7.862, 20.293], [5.023, 8.686, 15.205], [7.165, 8.363, 16.14], [9.983, 3.216, 14.625]]}, "structure_after_r2SCAN": {"cell_angstrom": [10.5, 10.5, 30.0], "elements": "O O O Si O Si Si Si O O O O O O Si O Si Si O O O O O O Si O Si O O Si Si Si O Si O O O Si Si O O O O O O O O Si O O O Si O Si O O O O O O Si O Si O Si O Si O Si O Si O O O O O O O Hf O O O O O O Hf Hf Hf O Hf O Hf O O Hf O O O O O O O O O O Hf O O Hf O O O O Hf O Hf Hf O O O O Hf O Hf O O Hf O O O Hf Hf O O Hf Hf Hf Hf O Hf Hf O O Hf O O O Zr O O Zr O O O O La O La La La O O La O La", "tags": "101000111111111001111000110001010101111100111011101011100000001001110000112112112122122211111222121211211222112211112222212112211111212222212221111111111111111111111", "positions_angstrom": [[2.001, 9.693, 12.291], [4.009, 0.845, 6.071], [0.572, 7.561, 12.991], [4.506, 9.771, 6.186], [3.148, 3.468, 6.538], [2.521, 4.906, 7.135], [3.187, 4.881, 10.054], [9.107, 2.981, 9.573], [4.58, 10.041, 12.442], [9.668, 5.436, 11.256], [0.849, 8.94, 15.254], [9.433, 9.473, 13.363], [1.736, 5.143, 10.721], [8.136, 5.075, 13.414], [6.437, 1.501, 14.215], [4.399, 2.02, 8.431], [7.486, 9.611, 6.377], [4.189, 1.978, 10.031], [3.041, 1.504, 13.236], [3.215, 0.82, 10.602], [7.294, 9.797, 11.992], [7.993, 0.663, 6.236], [10.472, 0.589, 6.62], [8.596, 8.468, 5.963], [5.788, 9.447, 11.564], [7.111, 5.88, 10.824], [9.773, 7.464, 6.519], [3.448, 8.718, 5.475], [9.188, 4.302, 8.648], [3.134, 0.349, 12.166], [3.411, 1.947, 7.133], [8.286, 5.85, 11.989], [0.634, 7.739, 5.629], [10.272, 8.32, 14.191], [2.069, 1.305, 7.792], [8.234, 7.392, 12.536], [3.077, 7.312, 12.667], [8.62, 8.891, 12.062], [0.409, 4.356, 11.344], [7.915, 3.068, 10.649], [2.666, 6.396, 6.427], [0.243, 10.16, 9.016], [9.284, 8.761, 10.588], [3.508, 3.376, 10.487], [0.636, 3.861, 12.832], [9.349, 5.873, 6.446], [5.667, 9.881, 10.034], [1.805, 8.083, 12.037], [1.261, 8.005, 10.433], [8.902, 1.745, 8.514], [5.633, 1.844, 10.713], [9.834, 4.478, 7.16], [4.362, 5.807, 10.706], [6.611, 2.79, 11.586], [0.01, 3.054, 10.4], [1.863, 9.152, 7.315], [10.144, 7.732, 8.096], [6.03, 9.548, 5.604], [9.42, 3.087, 6.354], [0.948, 4.583, 7.309], [9.185, 1.55, 6.914], [3.348, 5.159, 8.492], [5.732, 6.678, 10.563], [7.209, 9.273, 7.94], [2.166, 7.961, 6.2], [7.192, 1.884, 12.831], [0.016, 8.604, 9.514], [5.808, 4.003, 12.174], [1.078, 0.036, 7.676], [4.611, 9.432, 7.784], [5.838, 8.989, 8.738], [5.655, 7.423, 9.126], [7.844, 2.279, 18.179], [0.711, 1.58, 15.264], [1.07, 4.276, 24.133], [2.453, 0.519, 19.883], [7.678, 4.381, 19.914], [3.509, 0.767, 24.183], [9.073, 0.642, 18.746], [5.407, 2.603, 18.643], [1.105, 2.529, 22.176], [2.634, 4.804, 14.928], [1.069, 0.776, 24.13], [6.321, 7.77, 24.134], [-0.106, 0.729, 20.54], [4.946, 4.27, 22.66], [-0.302, 4.273, 22.658], [7.614, 6.019, 23.758], [0.392, 4.25, 20.297], [6.742, 2.503, 20.12], [6.136, -0.069, 14.476], [1.09, 6.226, 19.904], [2.363, 7.984, 19.618], [3.511, 4.269, 24.184], [4.946, 0.768, 22.661], [8.759, 0.772, 24.186], [0.226, 9.819, 18.362], [1.107, 9.521, 22.176], [7.494, 9.819, 18.298], [8.762, 4.271, 24.183], [4.503, 3.866, 16.782], [-0.006, 7.794, 20.584], [9.078, 2.524, 22.368], [0.048, 2.136, 18.387], [-0.118, 4.4, 16.006], [7.613, 9.519, 23.759], [9.083, 9.524, 22.37], [3.83, 2.519, 22.37], [6.451, 9.443, 20.024], [5.601, 0.849, 16.939], [6.356, 6.021, 22.174], [9.081, 6.021, 22.364], [5.203, 0.829, 20.458], [4.178, 4.327, 18.705], [5.106, 7.711, 20.533], [1.23, 2.308, 19.99], [7.612, 2.521, 23.76], [3.831, 9.518, 22.368], [6.357, 9.515, 22.177], [6.321, 4.273, 24.13], [1.071, 7.77, 24.127], [7.236, 10.174, 16.339], [1.107, 6.018, 22.171], [1.139, 9.481, 20.093], [0.11, 6.192, 18.223], [3.831, 6.019, 22.367], [-0.305, 0.774, 22.66], [5.42, 6.055, 18.466], [2.848, 2.829, 18.952], [5.115, 4.312, 20.552], [4.073, 0.89, 18.589], [0.747, 0.046, 16.474], [8.763, 7.769, 24.18], [7.765, 0.748, 20.338], [-0.302, 7.77, 22.655], [4.949, 7.768, 22.66], [2.362, 6.018, 23.756], [2.361, 2.52, 23.759], [3.511, 7.768, 24.184], [6.257, 2.865, 16.695], [2.362, 9.517, 23.758], [6.355, 2.519, 22.178], [6.318, 0.77, 24.13], [6.592, 6.121, 20.144], [5.652, 6.387, 14.318], [5.626, 7.837, 11.698], [2.733, 5.717, 18.702], [4.009, 7.58, 18.509], [2.659, 0.613, 17.028], [4.805, 9.458, 18.657], [7.495, 6.289, 15.09], [9.178, 0.165, 16.589], [7.422, 4.667, 16.307], [3.48, 7.701, 16.578], [5.329, 2.578, 14.707], [4.077, 5.066, 13.21], [9.44, 7.215, 15.038], [1.309, 6.208, 16.127], [9.346, 4.228, 18.091], [2.888, 2.492, 15.347], [7.589, 1.78, 15.375], [7.598, 7.763, 20.003], [4.65, 8.427, 14.698], [6.846, 8.226, 15.808], [9.626, 3.071, 14.377]]}, "run_times": ["melt and quench of 2 cells with the learned potential PET-MAD, 64 runs (165 atoms): 2,070 to 5,464 s each on 4 vCPUs (AMD EPYC, Intel Xeon).", "r²SCAN relaxation, 128 runs (165 atoms): 116 to 907 s each on 16 vCPUs (AMD EPYC, Intel Xeon).", "HSE06 single point, 4 runs (165 atoms): 551 to 879 s each on 16 vCPUs (AMD EPYC, Intel Xeon)."]}